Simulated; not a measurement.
{"formula": "NpMn2Ge2", "space_group": "I4/mmm", "property": "Mössbauer parameters", "of": {"nucleus": "237Np"}, "method": {"name": "r²SCAN", "program": "dft", "known_error": "In our tests its isomer shifts missed 6 measured ones by 6 mm/s on average, of a range of 92."}, "notes": ["The parameters are for atoms at rest. They are calculated with harder PAW data than usual. Velocities are for the γ ray of 59.54 keV. The coupling is eQVzz, for the ground level's tabulated quadrupole moment Q of +3886 mb (Stone, IAEA, INDC(NDS)-0833, 2021).", "The isomer shift is against NpAl₂, from the density at the nucleus by a straight line that is fitted to the measured shifts of 6 sites. So few sites, of which only one is in a metal, make the known error itself unsure. The one of Np(VI) was missed by 16 mm/s when it was left out of the fit. We haven't compared this nucleus's calculated couplings with measured ones.", "Spin–orbit coupling is left out, which can move the gradients at and beside Np. In our tests it moved some heavy elements' by next to nothing, and Bi's in Bi₂Se₃ by over half.", "The gradients are those of the magnetic state, whose order, uneven filling of the orbitals or slight distortion can give a site a gradient or an asymmetry that the structure's symmetry forbids.", "The remaining notes are on the crystal's structure and ground state.", "A partly filled 5f shell has several states in r²SCAN, and a calculation can end in one that is up to 0.1 eV per atom above the lowest, with another gap and another ranking of the magnetic orders. In our tests, r²SCAN's volumes for metals with moments on uranium, plutonium or americium ran from 6% too small to 15% too large.", "The ground state's moments on neptunium are the spins alone, without the orbital moments that spin–orbit coupling brings. The real moments on neptunium, and their order, may be quite different, and in many such metals they vanish.", "DFT can miss strong correlation in the 5f bands of neptunium, so the real states at the Fermi level may be quite different.", "r²SCAN can give a metal moments that are too large, or that the real one lacks, and can choose the wrong order.", "r²SCAN's large moments on Mn made several metals' volumes over 5% too large in our tests."], "caution": "The crystal's structure or ground state is in some doubt; see the notes after the results.", "structure": {"cell": {"a": 4.13, "c": 10.828}, "sites": [["Np", "2a", 0, 0, 0], ["Mn", "4d", 0, 0.5, 0.25], ["Ge", "4e", 0, 0, 0.3854]], "relaxed_in": "r²SCAN", "starting_structure": "a calculated one from the Materials Project"}, "values": {"sites": {"Np": {"isomer_shift_mm_per_s": 18, "quadrupole_coupling_mm_per_s": null}}}, "ground_state": {"method": "r²SCAN", "program": "dft", "energy_above_hull_meV_per_atom": 0, "magnetic_order": "antiferromagnetic"}, "notes_on_the_results": {"notes": ["At Np the calculation gives a quadrupole coupling eQVzz of +12.65 mm/s, from Vzz = +6.47 at 41° to its shortest bond (to Ge) and η = 0.15, with Vzz in 10²¹ V/m².", "No quadrupole coupling is given as a value, since the f shell may be partly filled, and this calculation can't be relied on for which of its orbitals are filled.", "No hyperfine field is given, since at Np it usually comes mostly from the 5f electrons' orbital moment, which needs spin–orbit coupling.", "The remaining notes are on the crystal's structure and ground state.", "In its magnetic order, a distortion strains the crystal by up to 1.6% and shifts atoms by up to 0.04 Å, which is averaged out in the structure that is given."]}, "run_times": {"this_property": ["r²SCAN single point with electric field gradients (10 atoms, 2,160 k-points, spin-polarised, 800 eV cutoff): 3.4 min on 32 vCPUs (AMD EPYC).", "r²SCAN single point with electric field gradients (10 atoms, 1,152 k-points, spin-polarised, 800 eV cutoff): 3.0 min on 16 vCPUs (AMD EPYC).", "Together these used 2.6 vCPU-hours."]}}